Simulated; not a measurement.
{"formula": "FeCo5Al4", "space_group": "P4/mmm", "property": "magnetocrystalline anisotropy and orbital moments", "method": {"name": "r²SCAN with spin–orbit coupling, in the projected form, by second variation, summed by tetrahedra", "program": "dft", "known_error": "On 20 ferromagnetic metals in our tests, given their measured structures and orders, it had the measured easy direction for 16 and the anisotropy constant within a factor of two for 10, but another order can reverse its sign. r²SCAN has no unique form for spins that can tilt. On 60 random magnets with small cells, in the DFT code but with smearing, older PAW data and coarser k-meshes, the spin–orbit part in its multicollinear form, which we trust less, differed from the projected form's by a median of 21%, and had the other sign for 6. In the projected form, second variation came within 10% of self-consistent runs for 56 of the 58 of those that had both."}, "notes": ["The anisotropy is for 0 K, and includes the dipolar energy. We haven't tested the orbital moments against measurements.", "An element's sites are numbered as they come in the structure.", "The remaining notes are on the crystal's structure and ground state.", "r²SCAN puts the magnetic metals Cr, Fe and Co too low in energy beside many of their compounds, so one that has been made can seem unstable, most of all where that element is among its competing phases.", "r²SCAN can give a metal moments that are too large, or that the real one lacks, and can choose the wrong order."], "values": {"anisotropy_constant_MJ_per_m3": -0.16, "anisotropy_energy_meV_per_magnetic_atom": -0.038, "easy_plane_at_right_angles_to": "c", "direction_is_clear_of_the_k_point_error": true, "field_that_turns_it_out_of_the_plane_T": 0.7, "spin_magnetisation_T": 0.58, "orbital_moments_μB": {"spins along c": {"Fe": 0.049, "Co1": 0.01, "Co2": 0.047, "Co3": 0.008}, "spins along a": {"Fe": 0.045, "Co1": 0.013, "Co2": 0.046, "Co3": 0.004}}}, "structure": {"cell": {"a": 2.829, "c": 14.227}, "sites": [["Fe", "1a", 0, 0, 0], ["Co", "1d", 0.5, 0.5, 0.5], ["Co", "2h", 0.5, 0.5, 0.0969], ["Co", "2h", 0.5, 0.5, 0.301], ["Al", "2g", 0, 0, 0.1998], ["Al", "2g", 0, 0, 0.4007]], "relaxed_in": "r²SCAN", "starting_structure": "a calculated one from the Alexandria database"}, "ground_state": {"method": "r²SCAN", "program": "dft", "energy_above_hull_meV_per_atom": 16, "magnetic_order": "ferromagnetic"}, "notes_on_the_results": {"notes": ["Spin–orbit coupling is added to the collinear state by second variation. In r²SCAN the spin moments within atomic spheres are Fe 3.04, Co1 0.48, Co2 1.47, Co3 −0.15, Al1 −0.03 μB. The magnetic atoms are taken to be those of Fe and Co2.", "The spins lie in the plane at right angles to c. Along c they cost 0.0379 meV per magnetic atom more, so K = −0.160 MJ/m³, to within about 0.009 from the k-points and how they are summed.", "In meV per magnetic atom, the energy along a less that along c is made of +0.037 from spin–orbit coupling in second variation with smearing, −0.001 from removing the smearing and −0.074 from the dipolar fields between the atoms (without a sample's shape). Half the change in each element's spin–orbit energy is Fe +0.016, Co +0.020, Al +0.002. That splits what two elements cause together equally between them, and would add up to the first part if second order were exact.", "Orbital moments are means over a site's atoms, projected on orthogonalised (Löwdin) atomic orbitals, in second variation, and positive where parallel to the atom's spin.", "As a magnet it has no easy axis, and so no magnetic hardness.", "The dipolar part is summed over the spin density of the run without spin–orbit coupling. It leaves out each atom's field on itself, taking an atom to be all the points that lie nearest to it. With touching spheres as the atoms, it would be −0.073 meV per magnetic atom, in place of −0.074.", "In its projected form, r²SCAN sees the spin density only along the direction that is being tested, so a tilt of the spins away from that direction has no exchange field.", "The finest k-mesh has 4,056 points. The directions' energies are summed on it by tetrahedra, which have no smearing but converge more slowly with the k-mesh. The density, the spin and orbital moments and the elements' shares have a Gaussian smearing of 0.1 eV. The PAW data and the cutoff, of 561 eV, are the defaults of the DFT code."]}, "run_times": {"this_property": ["r²SCAN single point (10 atoms, 507 k-points, spin-polarised): 24 s on 4 vCPUs (Intel Xeon).", "NumPy and SciPy, dipolar sum over the spin density: 6 s on 4 vCPUs (Intel Xeon).", "r²SCAN single point with force-theorem magnetic anisotropy, continued from the converged state (10 atoms, 507 k-points, 4,056-point k-mesh for the non-self-consistent bands, spin-polarised): 3.4 min on 4 vCPUs (Intel Xeon).", "Together these used 16 vCPU-minutes."]}}